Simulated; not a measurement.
{"formula": "LaTeI", "space_group": "Pmmn", "property": "electric field gradients and quadrupole couplings", "method": {"name": "r²SCAN+rVV10", "program": "dft", "known_error": "In our tests on 74 crystals, 83 quadrupole couplings of various elements lay typically 10% from the measured ones, and within 25% four times in five, though small ones can be far off."}, "notes": ["The gradients are for atoms at rest. Vzz is the tensor's principal value of largest size. A coupling is the size of eQVzz/h, for the isotope's tabulated quadrupole moment Q (Stone, IAEA, INDC(NDS)-0833, 2021).", "Spin–orbit coupling is left out, which can move the gradients at and beside Te and I. In our tests it moved some heavy elements' by next to nothing, and Bi's in Bi₂Se₃ by over half.", "The remaining notes are on the crystal's structure and ground state.", "The gap in r²SCAN+rVV10 is typically 20 to 30% too narrow, by our tests.", "With spin–orbit coupling a gap in r²SCAN+rVV10 is usually too narrow, so it needn't be nearer the real one than the gap without."], "caution": "The crystal's structure or ground state is in some doubt; see the notes after the results.", "structure": {"origin_choice": 2, "cell": {"a": 4.657, "b": 6.341, "c": 8.743}, "sites": [["La", "2a", 0.25, 0.25, 0.1511], ["Te", "2b", 0.25, 0.75, 0.105], ["I", "2b", 0.25, 0.75, 0.6001]], "relaxed_in": "r²SCAN+rVV10", "starting_structure": "a calculated one, made by putting other elements into a structure from the Materials Project or the Crystallography Open Database and relaxing it with the learned potential PET-OMat"}, "values": {"sites": {"La": {"Vzz_1e21_V_per_m2": -2.4, "asymmetry": 0.45, "isotope": "139La", "quadrupole_coupling_size_MHz": 12.0, "highest_NQR_line_MHz": 2.51}, "Te": {"Vzz_1e21_V_per_m2": 2.31, "asymmetry": 0.48}, "I": {"Vzz_1e21_V_per_m2": -9.53, "asymmetry": 0.28, "Vzz_axis": "along b", "isotope": "127I", "quadrupole_coupling_size_MHz": 158, "highest_NQR_line_MHz": 46.8}}}, "ground_state": {"method": "r²SCAN+rVV10", "program": "dft", "energy_above_hull_meV_per_atom": 76, "magnetic_order": "none"}, "notes_on_the_results": {"notes": ["By Löwdin's projections, I's p orbital along the axis of Vzz holds 1.84 electrons, and the two across it 1.74 each on average. These counts move charge from anions to cations, so they compare only between sites with like neighbours, and to about 0.03 electron. In our tests an imbalance of under 0.2 electron followed the gradient poorly.", "The remaining notes are on the crystal's structure and ground state.", "The crystal's relaxation moved far from the starting structure."]}, "run_times": {"this_property": ["r²SCAN+rVV10 single point with electric field gradients (6 atoms, 144 k-points): 16 s on 4 vCPUs (Intel Xeon).", "r²SCAN+rVV10 single point (6 atoms, 144 k-points): 22 s on 4 vCPUs (Intel Xeon).", "Together these used 2.5 vCPU-minutes."]}}